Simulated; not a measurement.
{"formula": "C16H12O9", "space_group": "P-1", "property": "electric field gradients and quadrupole couplings", "method": {"name": "r²SCAN+rVV10", "program": "dft", "known_error": "In our tests on 74 crystals, 83 quadrupole couplings of various elements lay typically 10% from the measured ones, and within 25% four times in five, though small ones can be far off."}, "notes": ["The gradients are for atoms at rest. Vzz is the tensor's principal value of largest size. A coupling is the size of eQVzz/h, for the isotope's tabulated quadrupole moment Q (Stone, IAEA, INDC(NDS)-0833, 2021). A site's number counts its element's sites in the structure's order.", "Our tests had no ²H. Where water or a CH₃, NH₃ or NH₄ group turns, a measured coupling is an average, and can be far smaller.", "The remaining notes are on the crystal's structure and ground state.", "In a crystal of molecules, the gap in r²SCAN+rVV10 was typically 35 to 45% narrower than by G₀W₀ in our tests."], "caution": "Some of these results are doubtful; see the notes after them.", "structure": {"cell": {"a": 6.69, "b": 11.115, "c": 11.223, "alpha": 117.16, "beta": 100.69, "gamma": 92.58}, "sites": [["C", "2i", 0.0433, 0.4758, 0.2015], ["C", "2i", 0.0585, 0.7031, 0.221], ["C", "2i", 0.0995, 0.2717, 0.7103], ["C", "2i", 0.1156, 0.4988, 0.7281], ["C", "2i", 0.1291, 0.577, 0.1762], ["C", "2i", 0.1332, 0.3455, 0.163], ["C", "2i", 0.185, 0.3719, 0.6858], ["C", "2i", 0.2068, 0.5984, 0.6929], ["C", "2i", 0.2424, 0.7391, 0.7826], ["C", "2i", 0.2567, 0.552, 0.5651], ["C", "2i", 0.3012, 0.5508, 0.1062], ["C", "2i", 0.3152, 0.8319, 0.7439], ["C", "2i", 0.3324, 0.6436, 0.5268], ["C", "2i", 0.3446, 0.9793, 0.8498], ["C", "2i", 0.3582, 0.7841, 0.6133], ["C", "2i", 0.4173, 0.8795, 0.5636], ["H", "2i", 0.0643, 0.0378, 0.1812], ["H", "2i", 0.1292, 0.7798, 0.2017], ["H", "2i", 0.1494, 0.1769, 0.0035], ["H", "2i", 0.1565, 0.1745, 0.6764], ["H", "2i", 0.2288, 0.1663, 0.2363], ["H", "2i", 0.2184, 0.7777, 0.8856], ["H", "2i", 0.23, 0.444, 0.4921], ["H", "2i", 0.3097, 0.352, 0.6335], ["H", "2i", 0.3651, 0.6054, 0.426], ["H", "2i", 0.3647, 0.9984, 0.1524], ["H", "2i", 0.457, 0.608, 0.0116], ["H", "2i", 0.4639, 0.1032, 0.5719], ["O", "2i", 0.0707, 0.256, 0.0321], ["O", "2i", 0.1979, 0.0264, 0.8995], ["O", "2i", 0.2102, 0.073, 0.2251], ["O", "2i", 0.2444, 0.3259, 0.25], ["O", "2i", 0.349, 0.6402, 0.0666], ["O", "2i", 0.3912, 0.4515, 0.0881], ["O", "2i", 0.3882, -0.0001, 0.6187], ["O", "2i", 0.4758, 0.9471, 0.104], ["O", "2i", 0.4973, 0.8253, 0.4558]], "relaxed_in": "r²SCAN+rVV10", "starting_structure": "a measured one from the Crystallography Open Database"}, "values": {"sites": {"C1": {"Vzz_1e21_V_per_m2": 2.21, "asymmetry": 0.45}, "C2": {"Vzz_1e21_V_per_m2": 3.62, "asymmetry": 0.17}, "C3": {"Vzz_1e21_V_per_m2": 3.21, "asymmetry": 0.0}, "C4": {"Vzz_1e21_V_per_m2": 2.28, "asymmetry": 0.39}, "C5": {"Vzz_1e21_V_per_m2": 1.76, "asymmetry": 0.77}, "C6": {"Vzz_1e21_V_per_m2": 3.84, "asymmetry": 0.69}, "C7": {"Vzz_1e21_V_per_m2": 3.5, "asymmetry": 0.15}, "C8": {"Vzz_1e21_V_per_m2": 2.97, "asymmetry": 0.38}, "C9": {"Vzz_1e21_V_per_m2": 2.92, "asymmetry": 0.2}, "C10": {"Vzz_1e21_V_per_m2": 3.17, "asymmetry": 0.11}, "C11": {"Vzz_1e21_V_per_m2": 3.64, "asymmetry": 0.77}, "C12": {"Vzz_1e21_V_per_m2": 2.12, "asymmetry": 0.68}, "C13": {"Vzz_1e21_V_per_m2": 3.44, "asymmetry": 0.16}, "C14": {"Vzz_1e21_V_per_m2": 3.88, "asymmetry": 0.54}, "C15": {"Vzz_1e21_V_per_m2": 1.77, "asymmetry": 0.77}, "C16": {"Vzz_1e21_V_per_m2": 3.68, "asymmetry": 0.8}, "H1": {"Vzz_1e21_V_per_m2": 3.45, "asymmetry": 0.12, "isotope": "2H", "quadrupole_coupling_size_MHz": 0.238, "highest_NQR_line_MHz": 0.186}, "H2": {"Vzz_1e21_V_per_m2": 2.87, "asymmetry": 0.05, "isotope": "2H", "quadrupole_coupling_size_MHz": 0.198, "highest_NQR_line_MHz": 0.152}, "H3": {"Vzz_1e21_V_per_m2": 2.74, "asymmetry": 0.11, "isotope": "2H", "quadrupole_coupling_size_MHz": 0.189, "highest_NQR_line_MHz": 0.147}, "H4": {"Vzz_1e21_V_per_m2": 2.82, "asymmetry": 0.06, "isotope": "2H", "quadrupole_coupling_size_MHz": 0.195, "highest_NQR_line_MHz": 0.149}, "H5": {"Vzz_1e21_V_per_m2": 3.25, "asymmetry": 0.14, "isotope": "2H", "quadrupole_coupling_size_MHz": 0.225, "highest_NQR_line_MHz": 0.176}, "H6": {"Vzz_1e21_V_per_m2": 2.8, "asymmetry": 0.08, "isotope": "2H", "quadrupole_coupling_size_MHz": 0.194, "highest_NQR_line_MHz": 0.149}, "H7": {"Vzz_1e21_V_per_m2": 2.83, "asymmetry": 0.05, "isotope": "2H", "quadrupole_coupling_size_MHz": 0.195, "highest_NQR_line_MHz": 0.149}, "H8": {"Vzz_1e21_V_per_m2": 2.84, "asymmetry": 0.05, "isotope": "2H", "quadrupole_coupling_size_MHz": 0.196, "highest_NQR_line_MHz": 0.15}, "H9": {"Vzz_1e21_V_per_m2": 2.89, "asymmetry": 0.04, "isotope": "2H", "quadrupole_coupling_size_MHz": 0.199, "highest_NQR_line_MHz": 0.152}, "H10": {"Vzz_1e21_V_per_m2": 1.61, "asymmetry": 0.25, "isotope": "2H", "quadrupole_coupling_size_MHz": 0.111, "highest_NQR_line_MHz": 0.09}, "H11": {"Vzz_1e21_V_per_m2": 2.42, "asymmetry": 0.15, "isotope": "2H", "quadrupole_coupling_size_MHz": 0.167, "highest_NQR_line_MHz": 0.132}, "H12": {"Vzz_1e21_V_per_m2": 2.19, "asymmetry": 0.18, "isotope": "2H", "quadrupole_coupling_size_MHz": 0.152, "highest_NQR_line_MHz": 0.12}, "O1": {"Vzz_1e21_V_per_m2": 13.1, "asymmetry": 0.34, "Vzz_axis": "at 41° to the line to its nearest atom, an H", "isotope": "17O", "quadrupole_coupling_size_MHz": 8.12, "highest_NQR_line_MHz": 2.38}, "O2": {"Vzz_1e21_V_per_m2": -13.0, "asymmetry": 0.48, "Vzz_axis": "at 89° to its shortest bond (to C)", "isotope": "17O", "quadrupole_coupling_size_MHz": 8.02, "highest_NQR_line_MHz": 2.31}, "O3": {"Vzz_1e21_V_per_m2": -12.7, "asymmetry": 0.76, "Vzz_axis": "at 84° to the line to its nearest atom, an H", "isotope": "17O", "quadrupole_coupling_size_MHz": 7.88, "highest_NQR_line_MHz": 2.17}, "O4": {"Vzz_1e21_V_per_m2": -13.6, "asymmetry": 0.23, "Vzz_axis": "at 88° to its shortest bond (to C)", "isotope": "17O", "quadrupole_coupling_size_MHz": 8.4, "highest_NQR_line_MHz": 2.49}, "O5": {"Vzz_1e21_V_per_m2": 12.4, "asymmetry": 0.21, "Vzz_axis": "at 46° to the line to its nearest atom, an H", "isotope": "17O", "quadrupole_coupling_size_MHz": 7.71, "highest_NQR_line_MHz": 2.29}, "O6": {"Vzz_1e21_V_per_m2": -13.0, "asymmetry": 0.39, "Vzz_axis": "at 87° to its shortest bond (to C)", "isotope": "17O", "quadrupole_coupling_size_MHz": 8.04, "highest_NQR_line_MHz": 2.34}, "O7": {"Vzz_1e21_V_per_m2": -12.6, "asymmetry": 0.44, "Vzz_axis": "at 86° to its shortest bond (to C)", "isotope": "17O", "quadrupole_coupling_size_MHz": 7.79, "highest_NQR_line_MHz": 2.26}, "O8": {"Vzz_1e21_V_per_m2": 12.1, "asymmetry": 0.06, "Vzz_axis": "at 48° to the line to its nearest atom, an H", "isotope": "17O", "quadrupole_coupling_size_MHz": 7.47, "highest_NQR_line_MHz": 2.24}, "O9": {"Vzz_1e21_V_per_m2": 12.6, "asymmetry": 0.17, "Vzz_axis": "at 46° to the line to its nearest atom, an H", "isotope": "17O", "quadrupole_coupling_size_MHz": 7.8, "highest_NQR_line_MHz": 2.33}}}, "ground_state": {"method": "r²SCAN+rVV10", "program": "dft", "energy_above_hull_meV_per_atom": 159, "magnetic_order": "none"}, "notes_on_the_results": {"notes": ["By Löwdin's projections, O1's p orbital along the axis of Vzz holds 1.35 electrons, and the two across it 1.73 each on average; O4's p orbital along the axis of Vzz holds 1.80 electrons, and the two across it 1.48 each on average; O6's p orbital along the axis of Vzz holds 1.80 electrons, and the two across it 1.49 each on average. These counts move charge from anions to cations, so they compare only between sites with like neighbours, and to about 0.03 electron. In our tests such counts followed large changes of a gradient, but not always those of about 10%.", "Where the asymmetry is near 1, Vzz's sign and axis say little.", "The remaining notes are on the crystal's structure and ground state.", "Its volume ends 7% smaller than in the measured structure from which it began. The calculation leaves out thermal and zero-point expansion."]}, "run_times": {"this_property": ["r²SCAN+rVV10 single point with electric field gradients (74 atoms, 72 k-points): 71 s on 16 vCPUs (Intel Xeon).", "r²SCAN+rVV10 single point (74 atoms, 72 k-points): 92 s on 16 vCPUs (Intel Xeon).", "Together these used 43 vCPU-minutes."]}}